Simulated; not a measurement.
{"formula": "Y4ScCu5", "space_group": "P4/mmm", "property": "orbital make-up of the electronic states", "method": {"name": "r²SCAN, with Löwdin's projections of the states", "program": "our DFT code", "known_error": "In our tests on 61 crystals, our DFT code and VASP agreed within 0.05 eV on a centre and 1 point on a share nine times in ten, but another choice of orbitals often changes a share by 10 to 60% of itself, and typically moves a centre by 0.1 eV, or by 0.3 for an early metal's d and 0.7 for a metal's p."}, "notes": ["Our DFT code projects the states on free atoms' orbitals, made orthogonal by Löwdin's method, and our own script averages over energy, so counts and shares are approximate.", "A shell's centre is the mean energy of the middle 80% of its filled states, over all its element's atoms, and its marks are the means around their 10% and 90% points. Its count includes its share of the bonds, so a formally empty shell has one too.", "Energies are from the Fermi level, and states are counted down to −12 eV, or −17 for Y 4d and Sc 3d. A shell may have gaps between its marks, so its centre is a mean and needn't be a level. Weight in a distant band can pull a mark far out, and the centre too.", "Densities of states are of both spins, and are converged to about 5%, except beside narrow peaks and in dips. Those at the Fermi level are averaged over about 0.1 eV, so beside a steep edge they take in its tail.", "The rest of the states lies in shells that aren't named, such as most elements' outer s, or in no orbital, as between the atoms. Most metals' empty p shells aren't projected on, so their neighbours' counts and shares take in part of that weight.", "The d shells of Y and Sc are wide enough to take in part of the neighbours' states, so their weight in the filled states and at the Fermi level can be too high."], "values": {"filled_shells": {"Y 4d": {"electrons_per_atom": 2.3, "centre_eV": -2.0, "lower_mark_eV": -4.1, "upper_mark_eV": -0.3}, "Sc 3d": {"electrons_per_atom": 1.9, "centre_eV": -1.83, "lower_mark_eV": -3.9, "upper_mark_eV": -0.2}, "Cu 3d": {"electrons_per_atom": 9.7, "centre_eV": -3.2, "lower_mark_eV": -3.6, "upper_mark_eV": -2.7}}, "states_at_the_fermi_level_per_eV_per_atom": 0.55, "mean_states_per_eV_per_atom_in_ranges_from_the_fermi_level": {"−1.5 to 0 eV": 0.59, "−0.3 to 0 eV": 0.58, "0 to 0.3 eV": 0.58, "0 to 1.5 eV": 0.75}, "shares_at_the_fermi_level_percent": {"Y 4d": 51, "Sc 3d": 14, "Cu 3d": 8, "the rest": 27}, "states_at_the_fermi_level_per_eV_per_atom_of_its_element": {"Y 4d": 0.7, "Sc 3d": 0.76, "Cu 3d": 0.093}}, "structure": {"cell": {"a": 3.419, "c": 17.091}, "sites": [["Y", "2g", 0, 0, 0.1929], ["Y", "2g", 0, 0, 0.3977], ["Sc", "1a", 0, 0, 0], ["Cu", "1d", 0.5, 0.5, 0.5], ["Cu", "2h", 0.5, 0.5, 0.0838], ["Cu", "2h", 0.5, 0.5, 0.296]], "relaxed_in": "r²SCAN", "starting_structure": "a calculated one from the Alexandria database"}, "ground_state": {"method": "r²SCAN", "program": "our DFT code", "energy_above_hull_meV_per_atom": 24, "magnetic_order": "none"}, "notes_on_the_results": {"notes": ["Within 1.5 eV of the Fermi level the density of states, per eV and atom and averaged over about 0.1 eV, is highest (1.75) at +0.65 eV. It stays above half of that from +0.48 to +0.88 eV. Within 1.5 eV of the Fermi level it is lowest (0.14) at +1.20 eV."]}, "run_times": {"this_property": ["Our DFT code, r²SCAN single point with density of states (10 atoms, 300 k-points, 1,444-point k-mesh for the density of states): 21 s on 16 vCPUs (AMD EPYC)."]}}